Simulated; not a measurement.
{"formula": "Sr2CoScO6", "space_group": "C2/m", "property": "electric field gradients and quadrupole couplings", "method": {"name": "r²SCAN+U (U = 2.3 eV on Co)", "program": "dft", "known_error": "In our tests on 74 crystals, none a known magnet or with a U, 83 quadrupole couplings lay typically 10% from the measured ones, but small ones can be far off, and in four salts with nearly degenerate d orbitals Fe's Mössbauer splittings were mostly 1.6 to 3 times too large."}, "notes": ["The gradients are for atoms at rest. Vzz is the tensor's principal value of largest size. A coupling is the size of eQVzz/h, for the isotope's tabulated quadrupole moment Q (Stone, IAEA, INDC(NDS)-0833, 2021). A site's number counts its element's sites in the structure's order.", "The gradients are those of the magnetic state, whose order, uneven filling of the orbitals or slight distortion can give a site a gradient or an asymmetry that the structure's symmetry forbids. Where it makes a site's atoms differ, the largest is given. An NQR line leaves out the hyperfine field of that order, which would split it.", "The remaining notes are on the crystal's structure and ground state.", "r²SCAN+U can choose the wrong magnetic order, or give one to a crystal that really has none.", "With a U, an order of the d orbitals can distort a crystal far more than it really does."], "caution": "Some of these results are doubtful; see the notes after them.", "structure": {"cell": {"a": 9.575, "b": 5.515, "c": 9.579, "beta": 109.6}, "sites": [["Sr", "4i", 0.1255, 0, 0.3728], ["Sr", "4i", 0.3752, 0, 0.1231], ["Co", "2a", 0, 0, 0], ["Co", "2d", 0, 0.5, 0.5], ["Sc", "4i", 0.2511, 0, 0.7528], ["O", "4i", 0.1172, 0, 0.8795], ["O", "4i", 0.3792, 0, 0.6169], ["O", "8j", 0.1168, 0.2652, 0.618], ["O", "8j", 0.1197, 0.2381, 0.1192]], "relaxed_in": "r²SCAN+U (U = 2.3 eV on Co)", "starting_structure": "a calculated one from the Alexandria database"}, "values": {"sites": {"Sr1": {"Vzz_1e21_V_per_m2": 0.92, "asymmetry": 0.0, "isotope": "87Sr", "quadrupole_coupling_size_MHz": 6.77, "highest_NQR_line_MHz": 1.13}, "Sr2": {"Vzz_1e21_V_per_m2": 0.87, "asymmetry": 0.93, "isotope": "87Sr", "quadrupole_coupling_size_MHz": 6.38, "highest_NQR_line_MHz": 0.984}, "Co1": {"Vzz_1e21_V_per_m2": 14.4, "asymmetry": 0.21, "isotope": "59Co", "quadrupole_coupling_size_MHz": 146, "highest_NQR_line_MHz": 31.2}, "Co2": {"Vzz_1e21_V_per_m2": 15.9, "asymmetry": 0.04, "isotope": "59Co", "quadrupole_coupling_size_MHz": 161, "highest_NQR_line_MHz": 34.5}, "Sc": {"Vzz_1e21_V_per_m2": -0.13, "asymmetry": 0.68, "Vzz_axis": "towards a neighbouring O", "isotope": "45Sc", "quadrupole_coupling_size_MHz": 0.705, "highest_NQR_line_MHz": 0.144}, "O1": {"Vzz_1e21_V_per_m2": 7.09, "asymmetry": 0.24, "isotope": "17O", "quadrupole_coupling_size_MHz": 4.39, "highest_NQR_line_MHz": 1.3}, "O2": {"Vzz_1e21_V_per_m2": 9.78, "asymmetry": 0.35, "isotope": "17O", "quadrupole_coupling_size_MHz": 6.05, "highest_NQR_line_MHz": 1.77}, "O3": {"Vzz_1e21_V_per_m2": 9.45, "asymmetry": 0.18, "isotope": "17O", "quadrupole_coupling_size_MHz": 5.85, "highest_NQR_line_MHz": 1.74}, "O4": {"Vzz_1e21_V_per_m2": 7.03, "asymmetry": 0.26, "isotope": "17O", "quadrupole_coupling_size_MHz": 4.35, "highest_NQR_line_MHz": 1.29}}}, "ground_state": {"method": "r²SCAN+U", "program": "dft", "energy_above_hull_meV_per_atom": 46, "magnetic_order": "ferromagnetic", "kind_of_order_is_decided_in_this_method": false}, "notes_on_the_results": {"notes": ["At Sr1, Sr2, Co1, Co2, O1, O2, O3 and O4, a coarser mesh of k-points may change the gradient by up to a quarter, or by 0.04 × 10²¹ V/m² where it is small.", "Where the asymmetry is near 1, Vzz's sign and axis say little.", "The remaining notes are on the crystal's structure and ground state.", "The crystal's structure is within 0.1 Å of space group Fm-3m.", "The crystal's relaxation began in space group Fm-3m with 10 atoms in the primitive cell, and didn't keep that symmetry.", "The magnetic order is undecided, since an order that lay near or below parallel spins in rougher runs has no final run on this structure.", "The electrons with a U may settle in several states, and this is the lowest that a search found in this cell.", "The crystal comes out as a metal with its U, which suits insulators: a U favours moments, and an order of charges or orbitals that would open a gap can be missed."]}, "run_times": {"this_property": ["r²SCAN+U single point with electric field gradients, 2 runs (20 atoms, spin-polarised): 66 s (405 k-points) and 2.2 min (800 k-points) on 16 vCPUs (AMD EPYC)."]}}